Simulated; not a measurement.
{"formula": "C9H19O5P", "space_group": "P-1", "property": "relaxed structure and formation energy", "method": {"name": "r²SCAN+rVV10", "program": "dft", "known_error": "On molecular and organic crystals with hydrogen in our tests, none with a Hubbard U, it put 14 formation energies 0.1 eV per atom below their measured enthalpies, and made volumes 5% too small, on average. Its competing phases and elements may have used any of our builds. Put on one zero, their energies agreed within 0.13 meV per atom in nine of ten, but about one magnetic run in fifty ended in another state."}, "notes": ["The hull is built from a list of measured and predicted phases of these elements, in the same method. Most of those were relaxed by a learned potential and then loosely by DFT, which in a few left the potential's cell as it was.", "The formation energy leaves out zero-point energy, which matters with so much hydrogen.", "The cohesive energy is relative to free atoms, and not to free molecules.", "An organic compound can lie far above the hull and still keep, since its bonds change only over high barriers.", "The groups are judged by their atoms' distances, and leave out bonds to metals.", "A label such as C1 counts that element's sites, in the structure's order.", "The formation energy is relative to graphite, H₂ molecules, black P (measured enthalpies usually start from red P or else from white P, which lies higher) and O₂ molecules.", "Our list of phases has no other structure of this formula, so none was compared.", "In a crystal of molecules, the gap in r²SCAN+rVV10 was typically 35 to 45% narrower than by G₀W₀ in our tests."], "structure": {"cell": {"a": 6.324, "b": 8.035, "c": 11.1, "alpha": 69.11, "beta": 76.87, "gamma": 82.61}, "sites": [["C", "2i", 0.0224, 0.4053, 0.3334], ["C", "2i", 0.0345, 0.222, 0.438], ["C", "2i", 0.2302, 0.4422, 0.2284], ["C", "2i", 0.2259, 0.2034, 0.5047], ["C", "2i", 0.4278, 0.9154, 0.2108], ["C", "2i", 0.4362, 0.4081, 0.2888], ["C", "2i", 0.4373, 0.232, 0.4032], ["C", "2i", 0.4588, 0.7362, 0.1911], ["C", "2i", 0.4566, 0.5762, 0.3195], ["H", "2i", -0.0068, 0.5081, 0.3794], ["H", "2i", 0.0419, 0.1926, 0.16], ["H", "2i", 0.0273, 0.993, 0.8396], ["H", "2i", 0.0509, 0.1191, 0.3927], ["H", "2i", 0.1181, 0.7994, 0.4897], ["H", "2i", 0.1127, 0.5804, 0.7166], ["H", "2i", 0.2023, 0.3004, 0.556], ["H", "2i", 0.2091, 0.7818, 0.9163], ["H", "2i", 0.2326, 0.0722, 0.5804], ["H", "2i", 0.2234, 0.2516, 0.874], ["H", "2i", 0.2778, 0.9246, 0.2804], ["H", "2i", 0.3632, 0.3419, 0.0856], ["H", "2i", 0.3195, 0.595, 0.395], ["H", "2i", 0.395, 0.4301, 0.6439], ["H", "2i", 0.4227, 0.0238, 0.1179], ["H", "2i", 0.4243, 0.7752, 0.5508], ["H", "2i", 0.425, 0.5971, 0.7897], ["H", "2i", 0.4356, 0.0668, 0.7504], ["H", "2i", 0.4659, 0.123, 0.3631], ["P", "2i", 0.2345, 0.6853, 0.1299], ["O", "2i", 0.0255, 0.7899, 0.1586], ["O", "2i", 0.0825, 0.8771, 0.8295], ["O", "2i", 0.2302, 0.3339, 0.1514], ["O", "2i", 0.3152, 0.702, 0.9832], ["O", "2i", 0.3496, 0.2729, 0.9034]], "relaxed_in": "r²SCAN+rVV10", "before_relaxation": {"source": "a measured one from the Crystallography Open Database", "space_group": "P-1", "cell": {"a": 6.443, "b": 8.177, "c": 11.379, "alpha": 69.95, "beta": 77.25, "gamma": 83.52}, "sites": [["C", "2i", 0.0289, 0.4056, 0.3311], ["C", "2i", 0.043, 0.2276, 0.4335], ["C", "2i", 0.2301, 0.4431, 0.2265], ["C", "2i", 0.235, 0.2135, 0.4949], ["C", "2i", 0.4244, 0.9098, 0.2107], ["C", "2i", 0.4361, 0.412, 0.2821], ["C", "2i", 0.4395, 0.2411, 0.3938], ["C", "2i", 0.455, 0.7346, 0.1886], ["C", "2i", 0.4599, 0.5784, 0.3117], ["H", "2i", 0.006, 0.4955, 0.3709], ["H", "2i", 0.017, 0.178, 0.1602], ["H", "2i", 0.038, 0.978, 0.8442], ["H", "2i", 0.055, 0.1366, 0.3954], ["H", "2i", 0.0861, 0.7889, 0.5016], ["H", "2i", 0.0928, 0.5896, 0.7074], ["H", "2i", 0.2195, 0.3005, 0.537], ["H", "2i", 0.2288, 0.7657, 0.9307], ["H", "2i", 0.2424, 0.0994, 0.5587], ["H", "2i", 0.2428, 0.2572, 0.8803], ["H", "2i", 0.2955, 0.9112, 0.2718], ["H", "2i", 0.3417, 0.3475, 0.0893], ["H", "2i", 0.3442, 0.5912, 0.3792], ["H", "2i", 0.4066, 0.4279, 0.6606], ["H", "2i", 0.4153, 0.001, 0.1317], ["H", "2i", 0.4418, 0.7599, 0.5663], ["H", "2i", 0.4441, 0.5957, 0.7861], ["H", "2i", 0.4569, 0.0724, 0.7575], ["H", "2i", 0.4633, 0.1445, 0.3607], ["P", "2i", 0.2319, 0.6802, 0.1317], ["O", "2i", 0.0277, 0.7796, 0.1606], ["O", "2i", 0.0874, 0.8819, 0.833], ["O", "2i", 0.2251, 0.3345, 0.1517], ["O", "2i", 0.3082, 0.6944, 0.9889], ["O", "2i", 0.3582, 0.2708, 0.9059]]}}, "values": {"formation_energy_eV_per_atom": -0.504, "energy_above_hull_meV_per_atom": 111, "cohesive_energy_eV_per_atom": 4.37, "band_gap_eV": 5.37, "gap_is_direct": false, "least_direct_gap_eV": 5.61, "density_g_per_cm3": 1.54, "volume_Å3_per_atom": 7.54, "magnetic_order": "none", "covalent_groups_of_non_metals_per_formula_unit": {"C9H17O4P": 1, "H2O": 1}, "dimensions_of_bonding": 0, "is_polar": false, "nearest_neighbours_Å": {"H–O": 0.97, "C–H": 1.09, "C–O": 1.42, "P–O": 1.51}, "neighbours": {"C1, C2, C4, C7 and C9": "2 H at 1.09 to 1.10 Å (106 to 107° apart) and 2 C at 1.52 to 1.54 Å (C–C–C 107 to 114°)", "C3 and C8": "1 O at 1.42 Å, 2 C at 1.51 to 1.55 Å and 1 P at 1.85 to 1.87 Å", "C5": "3 H at 1.09 Å and 1 C at 1.51 Å", "C6": "1 H at 1.10 Å and 3 C (2 at 1.53 and 1 at 1.55 Å)", "H1, H4, H5, H6, H7, H9, H11, H13, H14, H15, H16, H17, H18 and H19": "1 C at 1.09 to 1.10 Å", "H2 and H3": "1 O at 0.99 Å, facing 1 O at 1.71 to 1.74 Å (O–H···O 170 to 171°)", "H8": "2 O at 1.09 and 1.35 Å (177° apart)", "H10": "1 O at 0.98 Å, facing 1 O at 1.79 Å (O–H···O 173°)", "H12": "1 O at 0.97 Å, facing 1 O at 2.04 Å (O–H···O 156°)", "P": "2 O at 1.51 and 1.55 Å (115° apart) and 2 C at 1.85 and 1.87 Å", "O1": "1 P at 1.51 Å", "O2": "3 H (2 at 0.99 and 1 at 1.35 Å)", "O3 and O5": "1 H at 0.97 to 0.98 Å and 1 C at 1.42 Å", "O4": "1 H at 1.09 Å and 1 P at 1.55 Å"}, "lowest_mixture_of_other_formulas": [{"formula": "CH4", "space_group": "I-43m", "share_of_atoms": 0.515, "formation_energy_eV_per_atom": -0.258, "structure_is_from": "the Materials Project"}, {"formula": "(H3PO4)2·H2O", "space_group": "P2_1/c", "share_of_atoms": 0.279, "formation_energy_eV_per_atom": -1.559, "structure_is_from": "the Materials Project"}, {"formula": "C", "share_of_atoms": 0.162}, {"formula": "H2O", "space_group": "R-3", "share_of_atoms": 0.044, "formation_energy_eV_per_atom": -1.067, "structure_is_from": "the Materials Project"}], "energy_above_that_mixture_meV_per_atom": 111}, "measured": ["Measured at 291 K: a = 6.443 Å, b = 8.177 Å, c = 11.379 Å, α = 69.95°, β = 77.25° and γ = 83.52° (Kruszynski et al., Acta Crystallographica E, 2005; COD 2207455). The relaxed volume is 6.6% smaller. In the measured cell, the relaxed fractional coordinates put every atom but H within 0.13 Å of its measured place, and every H within 0.27 Å. A measured place of H is often rough, above all where it was found with X-rays, which hardly see H and put it too near the atom that it is bonded to."], "notes_on_the_results": {"notes": ["DFT reaches this structure both by itself and after a learned potential has taken the relaxation's first steps. No distortion of lower symmetry was looked for, except any that an order of spins or orbitals brings, so the crystal may be unstable against one.", "Its volume ends 7% smaller than in the measured structure from which it began. The calculation leaves out thermal and zero-point expansion.", "The strongest bonds, judged by their lengths, form separate C₉H₁₉PO₅ groups, and the shortest contact between those is H–O at 1.71 Å. Between atoms other than H it is O–O at 2.69 Å.", "No moments survive from a start with parallel spins.", "The band gap is indirect, from the zone-boundary point k = (0.5, 0.5, 0.5) to Γ. The least direct gap lies at Γ. Here k is in the reciprocal axes of the conventional cell."]}, "run_times": {"relaxation_and_ground_state": ["The learned potential PET-MAD, first guess at the structure, which DFT may not use (68 atoms): 50 s on 4 vCPUs (AMD EPYC).", "r²SCAN+rVV10 single point, 2 runs (68 atoms, 24 k-points, spin-polarised): 10 to 11 s each on 16 vCPUs (AMD EPYC).", "r²SCAN+rVV10 relaxation, 4 runs (68 atoms): from 14 s (18 k-points, 6 steps) to 32 s (24 k-points, 12 steps) on 16 vCPUs (AMD EPYC), summing to 85 s.", "r²SCAN+rVV10 single point with band energies, 3 runs (68 atoms, 24 k-points): from 10 s (bands at 15 k-points) to 19 s (bands at 110 k-points) on 16 vCPUs (AMD EPYC), summing to 43 s.", "Together these used 43 vCPU-minutes."]}}